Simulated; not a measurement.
{"formula": "Sr2Cu2NpS5", "space_group": "C2/m", "property": "relaxed structure and formation energy", "method": {"name": "r²SCAN", "program": "dft", "known_error": "On compounds of Pa to Cm in our tests, with or without rVV10, it missed over 50 measured formation enthalpies by 0.07 to 0.08 eV per atom and 147 volumes by 2.2% on average."}, "notes": ["A learned potential took the relaxation's first steps, and DFT finished it. No distortion of lower symmetry was looked for, except any that an order of spins or orbitals brings, so the crystal may be unstable against one.", "The values with spin–orbit coupling rest on a further run, with no atom moved and the spins started along c. All the others leave it out. With Pa to Cm we haven't tested the coupling's effect on the formation energy against measurement, and it can differ much between functionals and between programs.", "The hull is built from a list of measured and predicted phases of these elements, in the same method. Most of those were relaxed by a learned potential and then loosely by DFT, which in a few left the potential's cell as it was.", "In our tests the cohesive energies of 22 transition metals missed by 0.4 eV per atom on average, and a compound carries its elements' errors in proportion.", "In our tests the cohesive energies of Th to Cm missed by up to 1 eV per atom.", "A label such as S1 counts that element's sites, in the structure's order.", "Our list of phases has no other structure of this formula, so none was compared.", "A partly filled 5f shell has several states in r²SCAN, and a calculation can end in one that is up to 0.1 eV per atom above the lowest, with another gap and another ranking of the magnetic orders.", "The moments on neptunium are the spins alone, without the orbital moment, which opposes the spin and is usually as large or larger. The real moments on neptunium, and their order, may be quite different, or they may vanish.", "Neptunium has no stable isotope, so this crystal is radioactive.", "r²SCAN can choose the wrong magnetic order, or give one to a crystal that really has none."], "caution": "Some of these results are doubtful; see the notes after them.", "structure": {"cell": {"a": 13.056, "b": 3.983, "c": 9.298, "beta": 116.16}, "sites": [["Sr", "4i", 0.172, 0, 0.6991], ["Cu", "4i", 0.4406, 0, 0.6993], ["Np", "2a", 0, 0, 0], ["S", "2d", 0, 0.5, 0.5], ["S", "4i", 0.1549, 0, 0.3072], ["S", "4i", 0.3848, 0, 0.0707]], "relaxed_in": "r²SCAN", "before_relaxation": {"source": "a calculated one, made by putting other elements into a structure from the Materials Project or the Crystallography Open Database and relaxing it with the learned potential PET-OMat", "space_group": "C2/m", "cell": {"a": 13.095, "b": 3.982, "c": 9.331, "beta": 116.31}, "sites": [["Sr", "4i", 0.1725, 0, 0.7009], ["Cu", "4i", 0.4414, 0, 0.7002], ["Np", "2a", 0, 0, 0], ["S", "2d", 0, 0.5, 0.5], ["S", "4i", 0.155, 0, 0.3055], ["S", "4i", 0.3853, 0, 0.0675]]}}, "values": {"formation_energy_eV_per_atom": -1.689, "energy_above_hull_meV_per_atom": 0, "cohesive_energy_eV_per_atom": 4.74, "band_gap_eV": 0.74, "gap_is_direct": false, "least_direct_gap_eV": 0.94, "density_g_per_cm3": 5.35, "volume_Å3_per_atom": 21.7, "magnetic_order": "antiferromagnetic", "kind_of_order_is_decided_in_this_method": false, "net_moment_μB_per_formula_unit": 0.0, "formation_energy_with_spin_orbit_eV_per_atom": -1.683, "band_gap_with_spin_orbit_eV": 0.67, "dimensions_of_bonding": 3, "is_polar": false, "nearest_neighbours_Å": {"Cu–S": 2.3, "Np–S": 2.67, "Sr–S": 2.96}, "neighbours": {"Sr": "8 S at 2.96 to 3.55 Å and 1 Cu at 3.51 Å [1 more S at 4.24 Å]", "Cu": "4 S (1 at 2.30 and 3 at 2.34 Å) and 2 Np at 3.24 Å [CuS₄ tetrahedron, angles 101 to 117°]", "Np": "6 S (2 at 2.67 and 4 at 2.75 Å) and 4 Cu at 3.24 Å [NpS₆ octahedron, angles 87 to 93°]", "S1": "2 Cu at 2.30 Å (180° apart) and 4 Sr at 2.96 Å", "S2": "2 Cu at 2.34 Å (117° apart), 1 Np at 2.67 Å and 3 Sr (2 at 3.03 and 1 at 3.55 Å)", "S3": "1 Cu at 2.34 Å, 2 Np at 2.75 Å and 3 Sr (2 at 3.24 and 1 at 3.35 Å)"}, "shortest_distances_of_other_pairs_Å": {"Sr–Sr": 3.98, "Cu–Cu": 3.98, "Np–Np": 3.98}, "lowest_mixture_of_other_formulas": [{"formula": "SrS", "space_group": "Fm-3m", "share_of_atoms": 0.4, "formation_energy_eV_per_atom": -2.464, "structure_is_from": "the Materials Project"}, {"formula": "Cu2Np3S7", "space_group": "P6_3", "share_of_atoms": 0.4, "formation_energy_eV_per_atom": -1.512, "structure_is_by_analogy": true}, {"formula": "Cu3S2", "space_group": "P-42_1m", "share_of_atoms": 0.167, "formation_energy_eV_per_atom": -0.267, "structure_is_by_analogy": true}, {"formula": "Cu", "share_of_atoms": 0.033}], "energy_above_that_mixture_meV_per_atom": -54}, "notes_on_the_results": {"notes": ["Through its 8 S, Sr shares faces with 2 Sr, edges with 5 Sr, 5 Cu and 3 Np, and corners with 2 Sr, 3 Cu and 3 Np. Through its 4 S, Cu shares edges with 5 Sr and 2 Np, and corners with 3 Sr and 3 Cu (Cu–S–Cu 117 to 180°). Through its 6 S, Np shares edges with 6 Sr, 4 Cu and 2 Np, and corners with 6 Sr.", "The formation energy is relative to fcc Sr (ferromagnetic in r²SCAN, unlike the real metal; the moments lower that metal by about 8 meV per Sr atom), fcc Cu, α-Np and orthorhombic S₈.", "The relaxed crystal is itself among the listed phases, one built by analogy with a form of Sr₂Cu₂US₅.", "The magnetic order is undecided, since the lowest states are too close to rank with confidence.", "The gap depends on the order: in r²SCAN and on the same k-points, another state, with a net moment of 3.0 μB per formula unit, has a gap that is 0.08 eV narrower.", "Its gap is called direct or indirect in the zone of the magnetic cell, which is twice as large as the crystal's primitive cell and folds its bands. r²SCAN puts the filled 5f levels of neptunium too high and the empty ones too low, so the real gap may be much wider than r²SCAN's."]}, "run_times": {"relaxation_and_ground_state": ["r²SCAN single point, 6 runs (10 atoms): from 35 s (108 k-points, light settings) to 3.3 min (120 k-points, spin-polarised, light settings) on 4 vCPUs (Intel Xeon), summing to 12 min.", "r²SCAN single point, 8 runs (spin-polarised): from 26 s (10 atoms, 240 k-points) to 47 s (20 atoms, 60 k-points, light settings) on 16 vCPUs, summing to 4.7 min.", "r²SCAN relaxation (10 atoms, 108 k-points, spin-polarised, 6 steps): 59 s on 16 vCPUs (AMD EPYC).", "r²SCAN single point with band energies, 3 runs (20 atoms, spin-polarised): from 58 s (40 k-points, bands at 10 k-points) to 3.0 min (120 k-points, bands at 27 k-points) on 16 vCPUs, summing to 5.0 min.", "r²SCAN+SOC single point with band energies (20 atoms, 40 k-points, bands at 10 k-points): 23 min on 16 vCPUs (Intel Xeon).", "Together these used 9.8 vCPU-hours."]}}